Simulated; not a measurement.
{"formula": "YScO2S", "space_group": "P2_1/m", "property": "effective masses", "method": {"name": "r²SCAN without spin–orbit coupling or phonons, as the bare bands' conductivity masses, averaged over each edge's carriers at 300 K", "program": "The DFT code and BoltzTraP2 26.3.1", "known_error": "In our tests against HSE06 with spin–orbit coupling, r²SCAN's mean masses were 8% off for the electrons of 12 semiconductors and 13% off for the holes of nine, which were mostly too light."}, "notes": ["A carrier's mass is the harmonic mean over directions.", "The distance to the next band is the least at one k-point, among the states within 0.1 eV of the edge.", "Coordinates of k are in the reciprocal axes of the conventional cell.", "The remaining notes are on the crystal's structure and ground state.", "The gap in r²SCAN is typically 20 to 30% too narrow, by our tests."], "values": {"electron_mass_mₑ": 0.89, "electron_masses_by_direction_mₑ": {"at 8° from c": 0.73, "at 8° from the normal to the bc plane": 0.99, "along b": 1.0}, "electron_density_of_states_mass_mₑ": 1.4, "effective_density_of_conduction_states_at_300_K_per_cm3": 4.3e+19, "conduction_bottom_at": "near k = (0.5, 0.45, −0.5)", "distance_to_the_next_conduction_band_eV": 0.0, "hole_mass_mₑ": 1.1, "hole_masses_by_direction_mₑ": {"along b": 0.43, "at 20° from the normal to the ab plane": 2.5, "at 20° from a": 8.2}, "hole_density_of_states_mass_mₑ": 2.0, "effective_density_of_valence_states_at_300_K_per_cm3": 6.9e+19, "valence_top_at": "Γ", "distance_to_the_next_valence_band_eV": 0.22}, "structure": {"cell": {"a": 6.339, "b": 3.925, "c": 7.295, "beta": 113.56}, "sites": [["Y", "2e", 0.1925, 0.25, 0.4417], ["Sc", "2e", 0.1609, 0.25, 0.9396], ["O", "2e", 0.9591, 0.25, 0.0985], ["O", "2e", 0.9935, 0.25, 0.6365], ["S", "2e", 0.5216, 0.25, 0.268]], "relaxed_in": "r²SCAN", "starting_structure": "a calculated one from the Alexandria database"}, "ground_state": {"method": "r²SCAN", "program": "dft", "energy_above_hull_meV_per_atom": 51, "magnetic_order": "none"}, "run_times": {"this_property": ["r²SCAN single point with band energies, 2 runs (10 atoms, 54 k-points): 7 s (bands at 1 k-point) and 14 s (bands at 98 k-points) on 4 vCPUs (AMD EPYC).", "r²SCAN single point with band energies, 4 runs (10 atoms, 54 k-points): from 7 s (bands at 252 k-points) to 10 s (bands at 290 k-points) on 16 vCPUs (AMD EPYC), summing to 35 s.", "BoltzTraP2, band interpolation and Boltzmann transport (10 atoms, 5 bands, 600 irreducible k-points): 9 s on 4 vCPUs (AMD EPYC).", "Together these used 11 vCPU-minutes."]}}